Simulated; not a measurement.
{"formula": "Zr6FeTe2", "space_group": "P-62m", "property": "altermagnetism and spin splitting", "method": {"name": "r²SCAN", "program": "dft", "known_error": "Its classing of a given order agreed with a second analysis for all 137 antiferromagnets in our tests, so it is as sure as the calculated order and structure."}, "notes": ["The values leave out spin–orbit coupling.", "The remaining notes are on the crystal's structure and ground state.", "r²SCAN can give a metal moments that are too large, or that the real one lacks, and can choose the wrong order."], "caution": "The crystal's structure or ground state is in some doubt; see the notes after the results.", "values": {"is_altermagnet": false, "largest_spin_moment_within_a_sphere_μB": 1.77}, "structure": {"cell": {"a": 7.765, "c": 3.68}, "sites": [["Zr", "3f", 0.408, 0, 0], ["Zr", "3g", 0.7604, 0, 0.5], ["Fe", "1a", 0, 0, 0], ["Te", "2d", "1/3", "2/3", 0.5]], "relaxed_in": "r²SCAN", "starting_structure": "a measured one from the Crystallography Open Database"}, "ground_state": {"method": "r²SCAN", "program": "dft", "energy_above_hull_meV_per_atom": 0, "magnetic_order": "antiferromagnetic"}, "notes_on_the_results": {"notes": ["In the calculated order, spins are parallel out to 7.36 Å, and opposed in 2/3 of the Fe–Fe pairs at 7.77 Å and in 2/3 at 8.59 Å. The real crystal's pattern can be another.", "It isn't an altermagnet, since a translation takes one spin's atoms to the other's, which makes the two spins' bands the same at every k-point. None of the orders that were searched is one.", "The remaining notes are on the crystal's structure and ground state.", "A non-collinear magnetic order, of which none was calculated, is likely to be lower.", "In its magnetic order, a distortion shifts atoms by up to 0.06 Å, which is averaged out in the structure that is given."]}}